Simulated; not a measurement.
{"formula": "LaBiO4", "space_group": "P2_1/c", "property": "band gap", "method": {"name": "HSE06, without phonons or spin–orbit coupling, but for the values that name the coupling", "program": "dft", "known_error": "In our tests on 150 semiconductors to which it gave 1 to 4 eV, HSE06 missed the measured gap by 0.3 eV on average, and was up to about 1 eV too narrow in ionic ones."}, "notes": ["The change that spin–orbit coupling makes to the gap is from HSE06 made self-consistent with it.", "Coordinates of k are in the reciprocal axes of the conventional cell."], "values": {"band_gap_eV": 2.2, "gap_type": "direct", "valence_top_at": "Γ", "conduction_bottom_at": "Γ", "least_direct_gap_eV": 2.2, "band_gap_with_spin_orbit_eV": 2.23, "least_direct_gap_with_spin_orbit_eV": 2.23}, "structure": {"cell": {"a": 7.945, "b": 5.706, "c": 8.001, "beta": 99.07}, "sites": [["La", "4e", 0.1429, 0.2323, 0.3959], ["Bi", "4e", 0.3375, 0.7304, 0.191], ["O", "4e", 0.1169, 0.5146, 0.1681], ["O", "4e", 0.1631, 0.5036, 0.626], ["O", "4e", 0.3283, 0.6259, 0.9365], ["O", "4e", 0.4305, 0.0958, 0.8063]], "relaxed_in": "r²SCAN", "starting_structure": "a calculated one from the Alexandria database"}, "ground_state": {"method": "r²SCAN", "program": "dft", "energy_above_hull_meV_per_atom": 0, "band_gap_eV": 1.34, "band_gap_with_spin_orbit_eV": 1.36, "magnetic_order": "none"}, "notes_on_the_results": {"notes": ["The valence bands are as high at a point near k = (0.15, 0, −0.2), to within 0.01 eV."]}, "run_times": {"this_property": ["HSE06 single point with band energies, 2 runs (24 atoms): 30 s (12 k-points, bands at 1 k-point) and 59 s (48 k-points, bands at 5 k-points) on 16 vCPUs (AMD EPYC).", "HSE06+SOC single point with band energies (24 atoms, 12 k-points, bands at 1 k-point): 1.7 min on 32 vCPUs (AMD EPYC).", "Together these used 78 vCPU-minutes."]}}